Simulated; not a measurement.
{"material": "bilayer LuPS₄", "family": "van der Waals bilayers", "design": {"layer": "LuPS4"}, "joint": "bilayer LuPS₄", "method": "Two layers in vacuum, at 0 K, with their atoms and lattice relaxed in r²SCAN+rVV10 (PAW, 500 eV, and 700 eV for the lattice). They are also pressed up to 1.2 Å closer and relaxed again, and the lower minimum is kept. Stiffnesses are those between the layers' centres of mass, with each plane of atoms free to move as a whole, and that for shear is the mean of two directions. The parted layers keep the joint's lattice. Where a crystal has two unlike gaps that alternate, only one is calculated. Band gaps are found on a k-mesh, where any spin–orbit shift is r²SCAN's, and any shift to HSE06 is interpolated from a mesh that may be coarser. Energies and forces have no spin–orbit coupling or dipole correction. No other stacking, magnetic order or charge-density wave is sought.", "check_against_measurements": {"summary": "Against the shear modes of few-layer graphene, hBN and 18 stacks of chalcogenides, measured by Raman scattering or pump and probe, the mean shear stiffness was 38% off in a change between two of them, and it met the check's bar only without Bi₂Te₃ (Zhao et al., 2014), which had been set aside beforehand. It was too low in every case, and by 26 to 62% in the tellurides, among them MnBi₂Te₄ (Bartram et al., 2022), the only magnet or ternary, and one crystal's softer direction was threefold off (Froehlicher et al., 2017). Against breathing modes the normal stiffness was too low in 17 of 20 crystals, and most of its error is from Bi₂Te₃ and MnBi₂Te₄, whose measurements others contradict. The gap was 0.15 Å wider on average than 26 bulk crystals' (Crystallography Open Database), or 0.08 Å without the four whose outermost atoms are pnictogens. The work of separation missed its bar, and at 0.19 J/m² off in a change did no better than predicting none.", "properties": {"shear stiffness": {"bar": "met", "least_change_taken_as_resolved": "40%"}, "normal stiffness": {"bar": "missed, with an error in a change of 76% on all 20 crystals, against a bar of 28%, and 104% for predicting no change", "least_change_taken_as_resolved": "80%"}, "gap between the layers": {"bar": "missed, with an error in a change of 0.33 Å, against a bar of 0.15, and 0.64 for predicting no change", "least_change_taken_as_resolved": "0.35 Å"}}, "failed": {"work of separation": "an error in a change of 0.19 J/m², against a bar of 0.10 and 0.19 for predicting no change"}}, "start": "The layers began as they lie in a library's structure of the crystal, which a learned potential had relaxed. The library doesn't list that structure as measured. Their gap began at 2.18 Å. Once relaxed, they were pressed 1.2 Å closer and relaxed again, which led to the same energy, within 0.002 J/m².", "spins": "The calculation has no spin polarisation.", "k_mesh": [11, 9], "values": {"normal_stiffness_GPa_per_nm": 38.4, "breathing_mode_per_cm": 28.2, "breathing_mode_share_of_rigid_motion": 0.98, "shear_stiffness_GPa_per_nm": 14.0, "shear_modes_per_cm": [14.7, 18.8], "gap_between_outermost_nuclei_angstrom": 1.716, "nearest_atoms": "S–S", "nearest_distance_angstrom": 3.55, "work_of_separation_J_per_m2": 0.227, "rigid_pull_angstrom_and_J_per_m2": [[-0.3685, 0.0425], [-0.1885, 0.0092], [-0.0085, 0.0], [0.1715, 0.0053], [0.3515, 0.0188], [0.5315, 0.0362], [0.7115, 0.055], [0.8915, 0.0736], [1.0715, 0.091]], "one_layer_as_it_lies_in_the_joint": {"method": "HSE06 plus r²SCAN's spin–orbit shift", "band_gap_eV": 3.32}, "bilayer": {"method": "HSE06 plus r²SCAN's spin–orbit shift", "band_gap_eV": 3.23}}, "structure_before_relaxing": {"lattice_angstrom": [[6.4113, 0.0, 0.0], [-5.3902, 6.6224, 0.0], [0.0, 0.0, 27.0]], "symbols": ["Lu", "Lu", "S", "S", "P", "P", "S", "S", "S", "S", "S", "S", "Lu", "Lu", "S", "S", "P", "P", "S", "S", "S", "S", "S", "S"], "positions_angstrom": [[1.838, 4.229, 9.492], [-1.225, 1.564, 10.333], [-3.0, 4.801, 7.414], [2.643, 1.51, 9.264], [-1.398, 4.544, 8.606], [2.011, 1.249, 11.219], [0.846, 2.904, 11.681], [-2.03, 4.283, 10.561], [-4.798, 6.37, 11.367], [0.021, 6.045, 8.459], [-0.233, 2.889, 8.144], [3.613, 0.992, 12.411], [1.634, 3.814, 16.667], [4.982, 1.15, 17.508], [-3.204, 4.387, 14.589], [2.439, 1.095, 16.439], [-1.602, 4.13, 15.781], [1.807, 0.834, 18.394], [0.642, 2.489, 18.856], [-2.234, 3.868, 17.736], [1.409, 5.956, 18.541], [-0.183, 5.63, 15.633], [-0.437, 2.474, 15.319], [3.409, 0.577, 19.586]], "layer": [0, 0, 0, 0, 0, 0, 0, 0, 0, 0, 0, 0, 1, 1, 1, 1, 1, 1, 1, 1, 1, 1, 1, 1]}, "structure": {"lattice_angstrom": [[6.2979, -0.1128, 0.0], [-5.4099, 6.5461, 0.0], [0.0, 0.0, 25.92]], "symbols": ["Lu", "Lu", "S", "S", "P", "P", "S", "S", "S", "S", "S", "S", "Lu", "Lu", "S", "S", "P", "P", "S", "S", "S", "S", "S", "S"], "positions_angstrom": [[1.771, 4.157, 9.14], [-1.223, 1.509, 9.992], [-2.985, 4.675, 7.022], [2.542, 1.368, 8.959], [-1.389, 4.474, 8.211], [1.939, 1.172, 10.923], [0.797, 2.842, 11.325], [-1.994, 4.276, 10.177], [-4.88, 6.232, 11.123], [0.002, 5.98, 8.024], [-0.232, 2.823, 7.789], [3.534, 0.938, 12.106], [1.532, 3.723, 15.936], [4.835, 0.963, 16.789], [-3.225, 4.294, 13.822], [2.302, 0.956, 15.751], [-1.63, 4.06, 15.006], [1.698, 0.758, 17.718], [0.541, 2.409, 18.14], [-2.233, 3.865, 16.969], [1.194, 5.686, 17.905], [-0.221, 5.546, 14.805], [-0.489, 2.39, 14.604], [3.294, 0.557, 18.907]], "layer": [0, 0, 0, 0, 0, 0, 0, 0, 0, 0, 0, 0, 1, 1, 1, 1, 1, 1, 1, 1, 1, 1, 1, 1]}, "run_times": ["r²SCAN+rVV10 relaxation of the lattice in the DFT code, 2 runs (24 atoms): 784 to 894 s each on 16 vCPUs (AMD EPYC, Intel Xeon).", "r²SCAN+rVV10 relaxation, 3 runs (12 to 24 atoms): 41 to 316 s each on 16 vCPUs (AMD EPYC, Intel Xeon).", "r²SCAN+rVV10 single points, 19 runs (24 atoms): 106 to 1,373 s each on 16 vCPUs (AMD EPYC, Intel Xeon).", "r²SCAN+rVV10 band edges, 4 runs (12 to 24 atoms): 13 to 74 s each on 16 vCPUs (AMD EPYC, Intel Xeon).", "r²SCAN spin–orbit band edges (12 atoms): 465 s on 16 vCPUs (Intel Xeon).", "HSE06 band edges, 2 runs (12 to 24 atoms): 173 to 3,271 s each on 16 vCPUs (AMD EPYC, Intel Xeon).", "r²SCAN spin–orbit band edges (24 atoms): 268 s on 60 vCPUs (AMD EPYC)."]}